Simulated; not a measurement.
{"formula": "SrSiF6", "space_group": "Fm-3m", "property": "elastic stiffness", "method": {"name": "r²SCAN, from the stresses under strains of about 1% with the atoms relaxed, at 0 K", "program": "dft", "known_error": "In our tests of r²SCAN on semiconductors and insulators without moments, the bulk modulus was typically 6% from the measured one (167 crystals), and the shear modulus 4%, mostly too high (57)."}, "notes": ["The constants are the independent ones, in Voigt's notation.", "The first three moduli are a polycrystal's, as Hill's means of Reuss's and Voigt's bounds, and they give the sound speeds and the Debye temperature. The hydrostatic bulk modulus is a single crystal's, in the limit of zero pressure. The minimum conductivity is Cahill's estimate of what vibrations alone would carry in the same solid fully disordered, at high temperature, and isn't the crystal's.", "An elastically stable crystal can still have unstable vibrations.", "The remaining notes are on the crystal's structure and ground state.", "The gap of a halide in r²SCAN is typically 25 to 35% too narrow, by our tests."], "caution": "Some of these results are doubtful; see the notes after them.", "structure": {"cell": {"a": 8.198}, "sites": [["Sr", "4a", 0, 0, 0], ["Si", "4b", 0.5, 0.5, 0.5], ["F", "24e", 0.2936, 0, 0]], "relaxed_in": "r²SCAN", "starting_structure": "a calculated one from the Open Quantum Materials Database"}, "values": {"bulk_modulus_GPa": 58.3, "shear_modulus_GPa": 22.1, "young_modulus_GPa": 58.8, "poisson_ratio": 0.33, "elastically_stable": true, "elastic_constants_GPa": {"C11": 152, "C12": 11.5, "C44": 7.5}, "density_g_per_cm3": 2.77, "hydrostatic_bulk_modulus_GPa": 58.3, "bulk_modulus_bounds_GPa": [58.3, 58.3], "shear_modulus_bounds_GPa": [11.6, 32.6], "universal_anisotropy_index": 9.1, "bulk_over_shear_modulus": 2.64, "young_moduli_along_x_y_z_GPa": [150, 150, 150], "linear_compressibilities_along_x_y_z_per_TPa": [5.72, 5.72, 5.72], "longitudinal_sound_speed_km_per_s": 5.63, "transverse_sound_speed_km_per_s": 2.82, "mean_sound_speed_km_per_s": 3.17, "debye_temperature_K": 365, "minimum_lattice_thermal_conductivity_W_per_m_K": 0.94}, "ground_state": {"method": "r²SCAN", "program": "dft", "energy_above_hull_meV_per_atom": 42, "magnetic_order": "none"}, "notes_on_the_results": {"notes": ["The crystal is so anisotropic that its polycrystal's shear modulus, and what follows from that, is only a rough guide.", "The remaining notes are on the crystal's structure and ground state.", "The crystal lies 42 meV per atom above another structure of this formula, one built by analogy with a form of BaSiF₆, in space group R-3m."]}, "run_times": {"this_property": ["r²SCAN relaxation in a fixed cell for the elastic constants, 2 runs (8 atoms, 5×5×5 k-mesh): 29 s (3 steps) and 32 s (4 steps) on 4 vCPUs (Intel Xeon)."]}}